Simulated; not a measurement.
{"formula": "K3NaSn3Se8", "space_group": "P4/nbm", "property": "relaxed structure and ground state", "method": {"name": "r²SCAN0", "program": "dft", "in_general": "The crystal is relaxed with density functional theory in a plane-wave PAW code, using r²SCAN0, a hybrid of r²SCAN with a quarter of exact exchange, with spin. DFT starts from a learned potential's guess (PET-MAD or PET-OMat) where that lies near the starting structure, and from the starting structure too where the guess goes far. A few collinear magnetic orders are tried wherever a moment survives, and the relaxation keeps the starting symmetry unless such an order lowers it. All this is at 0 K, for perfectly ordered crystals, without zero-point energy, spin–orbit coupling, a Hubbard U or long-range dispersion forces. Here r²SCAN relaxes each crystal first and searches its magnetic orders. r²SCAN0 then relaxes it again on a coarser k-mesh, and its energy is corrected to the usual mesh by the change that r²SCAN shows between the two. In HSE06, where we tested it, that leaves an error of about 2 meV per atom in an insulator, and up to 20 in a metal. Where both functionals give a crystal no moments and a gap of over 0.15 eV, and r²SCAN shows that the coarser mesh displaces its structure, that is corrected in the same way.", "caveats": ["Here k is in the reciprocal axes of the conventional cell. r²SCAN0 is meant for wide gaps. In our tests, those that it put under 5 eV were 0.8 eV too wide on average."]}, "structure": {"origin_choice": 2, "cell": {"a": 8.219, "c": 13.742}, "sites": [["K", "2a", 0.25, 0.25, 0], ["K", "4g", 0.25, 0.25, 0.2764], ["Na", "2c", 0.75, 0.25, 0], ["Sn", "2d", 0.75, 0.25, 0.5], ["Sn", "4h", 0.75, 0.25, 0.2457], ["Se", "8m", 0.0714, 0.9286, 0.1472], ["Se", "8m", 0.0881, 0.9119, 0.6226]], "relaxed_in": "r²SCAN0", "starting_structure": "a measured one from the Crystallography Open Database", "before_relaxation": {"space_group": "P4/nbm", "origin_choice": 2, "cell": {"a": 8.121, "c": 13.672}, "sites": [["K", "2a", 0.25, 0.25, 0], ["K", "4g", 0.25, 0.25, 0.2773], ["Na", "2c", 0.75, 0.25, 0], ["Sn", "2d", 0.75, 0.25, 0.5], ["Sn", "4h", 0.75, 0.25, 0.2458], ["Se", "8m", 0.0689, 0.9311, 0.1473], ["Se", "8m", 0.0858, 0.9142, 0.622]]}}, "values": {"volume_Å3_per_atom": 30.94, "density_g_per_cm3": 4.04, "formation_energy_eV_per_atom": -0.967, "band_gap_eV": 3.4, "least_direct_gap_eV": 3.44, "magnetic_order": "none"}, "measured": ["Measured at an unlisted temperature: a = 8.121 Å and c = 13.672 Å (Chen et al., Acta Crystallographica C, 2000; COD 2011406). The relaxed volume is 3.0% larger. In the measured cell, the relaxed fractional coordinates put every atom within 0.03 Å of its measured place."], "notes_on_the_results": {"notes": ["Relaxed K₃NaSn₃Se₈: space group P4/nbm, 30 atoms in the primitive cell, 30.94 Å³ per atom, 4.04 g/cm³", "Neighbours: K1 has 8 Se at 3.64 Å. K2 has 8 Se (4 at 3.38 and 4 at 3.50 Å). Na has 4 Se at 2.90 Å [NaSe₄ tetrahedron, angles 91 to 119°]. Sn1 and Sn2 have 4 Se at 2.48 to 2.61 Å [SnSe₄ tetrahedron, angles 92 to 116°]. Se1 has 1 Sn at 2.48 Å, 1 Na at 2.90 Å and 4 K (2 at 3.50 and 2 at 3.64 Å). Se2 has 2 Sn at 2.53 and 2.61 Å (86° apart) and 2 K at 3.38 Å. The shortest Na–Sn distance is 3.38 Å, Sn–Sn 3.50 Å and K–K 3.80 Å.", "Formation energy: −0.967 eV per atom, from bcc K (space group Im-3m), bcc Na (space group Im-3m), grey Sn (space group Fd-3m) and trigonal Se (space group P3_121).", "Magnetism: no moments.", "r²SCAN had relaxed the crystal to 31.18 Å³ per atom.", "Band gap (r²SCAN0): 3.40 eV, indirect, from a point near k = (0.13, 0.13, 0) to Γ. At their nearest, the two edges' k-points lie 0.14 Å⁻¹ apart. The least direct gap is 3.44 eV, at Γ. On this structure r²SCAN's gap is 2.00 eV, and its least direct gap is 2.02 eV. Here k is in the reciprocal axes of the conventional cell. r²SCAN0 is meant for wide gaps. In our tests, those that it put under 5 eV were 0.8 eV too wide on average."]}, "run_times": {"this_calculation": ["The learned potential PET-MAD, first guess at the structure, which DFT may not use (30 atoms): 18 s on 4 vCPUs (AMD EPYC).", "r²SCAN single point, 3 runs (30 atoms): from 32 s (75 k-points) to 60 s (18 k-points, spin-polarised) on 16 vCPUs, summing to 2.1 min.", "r²SCAN single point (30 atoms, 8 k-points): 19 s on 4 vCPUs (Intel Xeon).", "r²SCAN relaxation (30 atoms, 18 k-points, 6 steps): 18 s on 16 vCPUs (AMD EPYC).", "r²SCAN0 relaxation (30 atoms, 8 k-points, 6 steps): 1.8 min on 32 vCPUs (AMD EPYC).", "r²SCAN single point with band energies, 2 runs (30 atoms, 18 k-points): 47 s (bands at 46 k-points) and 58 s (bands at 35 k-points) on 16 vCPUs (Intel Xeon).", "r²SCAN0 single point with band energies (30 atoms, 8 k-points, bands at 3 k-points): 64 s on 32 vCPUs (AMD EPYC).", "Together these used 2.7 vCPU-hours."]}}